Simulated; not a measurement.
{"formula": "CaCdSn2Se4", "space_group": "P2/m", "property": "point defect", "of": {"defect": "Ca vacancy"}, "method": {"name": "r²SCAN+rVV10 supercell at one k-point, searched from several starting structures in PBEsol, corrected for its size, and set against HSE06's band edges", "program": "VASP 6.6.1, with our DFT code for the band edges and the permittivity, and pydefect 0.10.1 for the correction", "known_error": "This sort of defect wasn't checked systematically, but donors' levels deeper than 0.1 eV were 0.4 eV from measured ones on average, and anion vacancies' 0.6 eV; formation energies were 0.5 eV off for Schottky and Frenkel pairs, nearly all in halides, and a like calculation of neutral oxygen vacancies was 0.8 eV off; those tests had no host whose gap r²SCAN closes."}, "notes": ["Charges from +2 to −2 were calculated, in a supercell of 48 atoms whose images lie 11.0 Å apart. There, at one mean-value k-point, away from Γ, VASP relaxed 26 defect structures with PBEsol, and then, with r²SCAN+rVV10, the best at each charge that the defect held. A relaxation stops, often at its first step in the second functional, once it is predicted to gain under 4 meV more in the first or 8 meV in the second, and that gain is counted. One that runs out of steps may have up to 50 meV left. The size correction (after Kumagai and Oba) uses a static permittivity of 91 to 124 by axis, from our DFT code's perturbation theory with r²SCAN. That functional gives this crystal next to no gap, so the permittivity is a rough one, from a coarse k-mesh that avoids the points of high symmetry, and with the response to a field in HSE06.", "At a charge of 0 or above, the vacancy's holes can bond the anions around it in many ways. So further starting structures brought those anions together, or moved one towards the empty site. The most promising new structures, if any, were also relaxed in r²SCAN+rVV10, and count where it finds them clearly lower. A still lower one isn't ruled out.", "The values leave out spin–orbit coupling."], "caution": "Some of these results are doubtful; see the notes after them.", "structure": {"cell": {"a": 7.232, "b": 4.174, "c": 7.271, "beta": 109.65}, "sites": [["Ca", "1a", 0, 0, 0], ["Cd", "1e", 0.5, 0.5, 0], ["Sn", "1f", 0, 0.5, 0.5], ["Sn", "1g", 0.5, 0, 0.5], ["Se", "2m", 0.2599, 0, 0.764], ["Se", "2n", 0.2494, 0.5, 0.2411]], "relaxed_in": "r²SCAN+rVV10", "starting_structure": "a calculated one from the Alexandria database"}, "values": {"host_band_gap_eV": 0.27, "stable_charges": [0, -1, -2], "transition_levels": [{"charges": "0/-1", "above_valence_band_eV": 0.0, "below_conduction_band_eV": 0.27, "kind": "shallow acceptor"}, {"charges": "-1/-2", "above_valence_band_eV": 0.0, "below_conduction_band_eV": 0.27, "kind": "shallow acceptor"}], "formation_energy_with_fermi_level_at_valence_band_top_eV": {"0": 0.23, "-1": 0.23, "-2": 0.23}, "formation_energy_with_fermi_level_in_mid_gap_eV": -0.04, "growth_for_these_energies": {"favours_the_defect": "most", "chemical_potentials_from_elements_at_0_K_eV": {"Ca": -4.3}, "in_equilibrium_with": ["the phases into which the crystal would decompose, in its place", "solid CaSe from the Materials Project", "solid SnSe from the Materials Project", "solid SnSe₂ from the Materials Project"]}, "opposite_growth": {"chemical_potentials_from_elements_at_0_K_eV": {"Ca": -3.72}, "in_equilibrium_with": ["the phases into which the crystal would decompose, in its place", "elemental Sn", "solid CaSe from the Materials Project", "solid SnSe from the Materials Project"], "adds_to_formation_energy_eV": 0.58}}, "ground_state": {"method": "r²SCAN+rVV10", "program": "our DFT code", "energy_above_hull_meV_per_atom": 81, "magnetic_order": "none"}, "notes_on_the_results": {"notes": ["Aligned by the mean electrostatic potential, HSE06's valence-band top lies 0.16 eV below r²SCAN+rVV10's, and its conduction-band bottom 0.14 eV above r²SCAN+rVV10's, whose bands overlap by 0.03 eV with the supercell's settings. Since its bands meet or nearly do, r²SCAN+rVV10's edges needn't be the same states as HSE06's, so whatever rests on them is rough. Unless it is said below, a deep level stays put while those edges move, so its depth changes by that edge's shift.", "The level (0/−1) is shallow: no deeper state of its hole was found by a search that began in PBEsol, and a hydrogen-like model with a calculated band mass of 0.33 free-electron masses binds it by under 0.01 eV. The level (−1/−2) is shallow: no deeper state of its hole was found by a search that began in PBEsol, and a hydrogen-like model with a calculated band mass of 0.33 free-electron masses binds it by under 0.01 eV.", "At a charge of −2, its 6 nearest Se (at first 2.93 Å away) move by under 0.05 Å on average.", "These energies put the crystal 81 meV per atom above its competing phases of other formulas, so it is taken as level with them, which narrows the chemical potentials' range or fixes them.", "With the Fermi level at the valence-band top, the formation energy is 1.29 eV at a charge of +2. By these runs that charge is never stable, and in a larger cell the defect may not keep it.", "With the Fermi level less than 0.16 eV below the conduction-band bottom its energy is below zero, so it would form until it had pushed the Fermi level back. No growth is in equilibrium with so unstable a crystal. Its own atoms' chemical potentials are on average 0.08 eV higher than those that are used, and one element's may be many times that, which would shift the formation energies, but not the levels.", "With so narrow a gap in r²SCAN the bands are far from parabolic, so the band mass is rough, and so is a shallow level's depth.", "The remaining notes are on the crystal's structure and ground state.", "The ground state's bands, in r²SCAN+rVV10, touch or overlap only slightly, and that functional can close a real gap."]}, "run_times": {"this_property": ["Our DFT code, r²SCAN single point, 2 runs (8 atoms): 12 s (48 k-points) and 30 s (200 k-points) on 4 vCPUs (Intel Xeon).", "Our DFT code, r²SCAN single point with band energies, 2 runs (8 atoms, 120 k-points): 12 s (bands at 193 k-points) and 49 s (bands at 951 k-points) on 16 vCPUs.", "Our DFT code, r²SCAN single point with band energies, 2 runs (8 atoms): 22 s (120 k-points, bands at 10 k-points) and 24 s (96 k-points, bands at 4 k-points) on 4 vCPUs (Intel Xeon).", "Our DFT code, HSE06 single point with band energies, 2 runs (8 atoms, 80 k-points): 1.9 min (bands at 2 k-points) and 3.8 min (bands at 5 k-points) on 16 vCPUs.", "Our DFT code, r²SCAN DFPT permittivity and Born charges with their ground state (8 atoms, 48 k-points): 2.9 min on 16 vCPUs (Intel Xeon).", "Our DFT code, HSE06 DFPT permittivity and Born charges with their ground state (8 atoms, 48 k-points): 14 min on 32 vCPUs (Intel Xeon).", "Our DFT code, r²SCAN DFPT Γ-point phonons with their ground state (8 atoms, 48 k-points): 8.3 min on 16 vCPUs (Intel Xeon).", "pydefect, finite-size charge corrections, 27 runs: 2 to 4 s each on 4 vCPUs (AMD EPYC), summing to 79 s.", "Its runs, timed or not, include those on the perfect crystal, and any on an element, but not those behind its hull of competing phases."]}}